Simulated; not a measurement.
{"formula": "ZnNpF6", "space_group": "Fm-3m", "property": "electric field gradients and quadrupole couplings", "method": {"name": "r²SCAN+U (U = 1 eV on Np)", "program": "dft", "known_error": "In our tests on 74 crystals, none a known magnet or with a U, 83 quadrupole couplings lay typically 10% from the measured ones, but small ones can be far off, and in four salts with nearly degenerate d orbitals Fe's Mössbauer splittings were mostly 1.6 to 3 times too large."}, "notes": ["The gradients are for atoms at rest. Vzz is the tensor's principal value of largest size.", "Spin–orbit coupling is left out, which can move the gradients at and beside Np. In our tests it moved some heavy elements' by next to nothing, and Bi's in Bi₂Se₃ by over half.", "The gradients are those of the magnetic state, whose order, uneven filling of the orbitals or slight distortion can give a site a gradient or an asymmetry that the structure's symmetry forbids. Where it makes a site's atoms differ, the largest is given.", "The remaining notes are on the crystal's structure and ground state.", "The ground state's moments on neptunium are the spins alone, without the orbital moments that spin–orbit coupling brings. The real moments on neptunium, and their order, may be quite different, or they may vanish.", "With spin–orbit coupling a gap in r²SCAN+U is usually too narrow, so it needn't be nearer the real one than the gap without.", "r²SCAN+U can choose the wrong magnetic order, or give one to a crystal that really has none."], "caution": "The crystal's structure or ground state is in some doubt; see the notes after the results.", "structure": {"cell": {"a": 8.373}, "sites": [["Zn", "4a", 0, 0, 0], ["Np", "4b", 0.5, 0.5, 0.5], ["F", "24e", 0.2406, 0, 0]], "relaxed_in": "r²SCAN+U (U = 1 eV on Np)", "starting_structure": "a calculated one from the Alexandria database"}, "values": {"sites": {"Zn": {"Vzz_1e21_V_per_m2": 0.0}, "Np": {"Vzz_1e21_V_per_m2": 0.0}, "F": {"Vzz_1e21_V_per_m2": 8.35, "asymmetry": 0.0, "Vzz_axis": "along ⟨100⟩ (along its bonds to Np and Zn)"}}}, "ground_state": {"method": "r²SCAN+U", "program": "dft", "energy_above_hull_meV_per_atom": 49, "magnetic_order": "ferromagnetic", "kind_of_order_is_decided_in_this_method": false}, "notes_on_the_results": {"notes": ["Among the atoms of F, Vzz lies along 3 different directions.", "By Löwdin's projections, F's p orbital along the axis of Vzz holds 1.80 electrons, and the two across it 1.91 each on average. These counts move charge from anions to cations, so they compare only between sites with like neighbours, and to about 0.03 electron. In our tests an imbalance of under 0.2 electron followed the gradient poorly.", "The remaining notes are on the crystal's structure and ground state.", "The magnetic order is undecided, since the lowest states are too close to rank with confidence.", "The gap depends on the order: in r²SCAN+U and on the same k-points, another state, with opposed spins and no net moment, has a gap that is 0.11 eV wider.", "The electrons with a U may settle in several states, and this is the lowest that a search found in this cell."]}, "run_times": {"this_property": ["r²SCAN+U single point with electric field gradients (8 atoms, 8×8×8 k-mesh, spin-polarised): 30 s on 4 vCPUs (Intel Xeon).", "r²SCAN+U single point (8 atoms, 8×8×8 k-mesh, spin-polarised): 20 s on 4 vCPUs (Intel Xeon).", "Together these used 3.3 vCPU-minutes."]}}